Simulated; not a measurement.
{"property": "core-level binding energies and their shifts (XPS)", "surface": "amorphous SiO₂ with 4.1 OH per nm²", "species": "What this step leaves on the surface.", "step": "Later ligand exchange, on amorphous SiO₂ with 4.1 OH per nm²: first Si₂Cl₆ binds at O–H and loses Cl as HCl; then the grafted group loses Cl as HCl to another O–H; and in this step the grafted group loses Cl as HCl to another O–H", "equation": "O–H* + (O)₂Si(SiCl₃)Cl* → (O)₃Si(SiCl₃)* + HCl", "notation": "A star marks what is bound to the surface. The atoms before a grafted atom count the surface's hydrogens that its ligands have taken, and it may be bonded to more. SiCl₃ is trichlorosilyl.", "molecules": ["Si₂Cl₆, hexachlorodisilane (HCDS)", "HCl, hydrogen chloride"], "series": ["Core levels after a step on several surfaces: first Si₂Cl₆ binds at X–H and loses Cl as HCl; then the grafted group loses Cl as HCl to another X–H; and in this step the grafted group loses Cl as HCl to another X–H, changing the surface", "Core levels after a step on amorphous SiO₂ with 4.1 OH per nm²: first a precursor of Si binds at O–H and loses Cl as HCl; then the grafted group loses Cl as HCl to another O–H; and in this step the grafted group loses Cl as HCl to another O–H, changing the rest of the precursor", "Core levels after a step on amorphous SiO₂ with 4.1 OH per nm²: Si₂Cl₆ loses one Cl after another, the first as it arrives from the gas, changing the number of ligands already lost"], "slab": "The slab was cut from a glass that the learned potential PET-MAD-S 1.6 quenched from the melt, and that r²SCAN+rVV10 relaxed to zero stress. Its lower part is held, and the cut bonds there are capped with H or OH. That potential chose which silanols to condense, and annealed the top, and r²SCAN+rVV10 then chose among several forms. Here its cell has 60 O, 31 Si, 9 H and 3 Cl in all, on 1.45 nm², which makes 0.69 of the added species per nm². This is one patch of 1.5 nm² of one glass, whose sites differ from each other and from other patches'. It has strained small rings, and hollows about 5 Å deep. The clean face is metastable, as a rearranged form of a slab of 101 atoms lies about 1.6 eV lower in r²SCAN+rVV10.", "definition": "A binding energy is the energy that takes one electron out of that atom's core shell, with the other electrons relaxed and the nuclei held, as in the main line of an X-ray photoelectron spectrum (XPS). It counts from the clean face's vacuum level, with the substrate's own lines held where they are on the clean face, as spectra are aligned in practice. A measured spectrum counts from the sample's Fermi level, and so lies several eV lower, so it's the distances between the lines here, the substrate's included, that compare with one. A shift is this line less the other, so that a positive one is a higher binding energy. Its initial-state part is the change in the depth of the shell's Kohn–Sham level without a hole, and its final-state part is the rest, which is negative where the hole is better screened. Satellites, multiplets and vibrations are left out.", "method": "Plane-wave PAW DFT in VASP 6.6.1, in r²SCAN, HSE06 and PBEsol, all on that one structure, with a cutoff of 450 eV, real-space projectors, Gaussian smearing of 0.05 eV, the Γ point, and the Coulomb kernel cut off across the vacuum. The PAW files are O, Si_GW, H and Cl_GW. Each energy is the difference of two self-consistent total energies, with and without the hole (ΔSCF). The hole is spherical and has no spin, and the rest of the core is frozen. The runs have no spin. The electron leaves the slab. Our own classical correction turns the thin slab, with a hole in every cell, into a thick solid with one hole. It treats the hole as a charge in a layered dielectric (after Komsa and Pasquarello, Phys. Rev. Lett. 110, 095505, 2013), whose permittivity is the slab's own answer to a field in r²SCAN. With a hole the bands' fillings are held, with few or no empty bands, so VASP's warnings of too few bands and of their order are expected. The energy is minimised until a step gains under 3 meV, or for at most 16 steps (twice, if those still gain over 30), in PBEsol from the ground state's orbitals, and then in each other functional from the last one's. That aims at the state which grows out of the ground state, though where the hole pulls an empty level down, electrons can drift into it. Charges are Bader's, from critic2, and count the hole's own. They're only a rough guide to a shift, since a hole makes its atom's basin swell, and the border between two atoms of one element moves easily. So a species' gain of Bader electrons overstates what the hole draws from the slab, most of all where its atom is bonded to the surface. A bond here is a distance within about 0.4 Å of the sum of two covalent radii. For H that is 0.3 Å, so a line's fragment may be named without an H that bridges to the surface.", "scale": "The calculation gives only differences, so each functional is made to match one measured line of each element, which no shift depends on: Si 2p3/2 at 107.1 eV in SiH4 gas (our estimate from the 107.3 eV that Ozaki et al., 2016 give for Si 2p, which we take for the doublet's centre); Cl 2p3/2 at 207.39 eV in HCl gas (as given by Beach, 1985); O 1s at 539.9 eV in H2O gas (as given by Ozaki et al., 2016).", "known_errors": "Our lab check was on OH, water and small molecules on oxides, half of them on TiO₂. r²SCAN missed 14 measured shifts between two lines of one element in one sample by 0.30 eV on average, or 11% of their mean size (HSE06 by 0.31 eV and PBEsol by 0.29 eV), and by 1.1 at most, and had the right sign in 14 of the 14 of 0.2 eV or more. It missed 4 distances between lines of unlike elements by 0.34 eV on average, or 0.16% (HSE06 by 0.26 eV and PBEsol by 0.53 eV), and by 0.5 at most. That met our own marks. It had no case like this one, with such a species on this sort of substrate, so these values' errors may be larger. On the molecules by which we chose the PAW files, r²SCAN's shifts differed on average from those of all-electron PySCF, whose whole core relaxes, by 0.18 eV for Si (7%; 6 molecules; 0.11 eV in the final-state part alone), 0.09 eV for Cl (3%; 7 molecules; 0.03 eV in the final-state part alone) and 0.03 eV for O (2%; 8 molecules; 0.05 eV in the final-state part alone). In tests on a few insulators and semiconductors, a line moved by 0.03 eV on average and 0.16 at most with the holes twice as far apart, at the same coverage (21 holes, in PBEsol); by 0.03 eV on average and 0.10 at most with a thicker slab (9 holes, in PBEsol); by 0.01 eV on average and 0.08 at most with a finer k-mesh (15 holes, in PBEsol); by 0.03 eV on average and 0.13 at most with a cutoff of 600 eV and exact projectors (9 holes, in r²SCAN). Between our thin slabs of one compound, the distance of the substrate's own lines from each other varies by up to about 0.4 eV (0.7 in SrTiO₃). No shift of a surface species from a free molecule was checked against measurements, and such a one also has the error of the face's vacuum level. The lines are for this coverage, and include the field of the species in the other cells. In three PBEsol tests outside metals, a quarter of the coverage moved a line by 0.14 to 0.37 eV, or 14 to 27% of the species' change to the vacuum level. A line also depends on its structure: bonds 0.02 Å shorter moved one molecule's Hf 4f by 0.22 eV.", "substrate": {"about": "Its own lines are of a hole on one atom near the clean slab's middle, which is only 5 Å under its outermost atoms, moved by their initial-state shifts to the mean of that element's atoms there.", "binding_energy_eV": {"Si 2p3/2": {"r²SCAN": 108.86, "HSE06": 108.91, "PBEsol": 108.59}, "O 1s": {"r²SCAN": 538.2, "HSE06": 538.17, "PBEsol": 538.16}}, "standard_deviation_of_those_atoms'_levels_in_r²SCAN_eV": {"Si": 0.18, "O": 0.16}, "electronic_permittivity_in_the_slab's_middle_in_r²SCAN": 2.3, "change_of_the_vacuum_level_from_the_clean_face's_in_r²SCAN_eV": 0.16}, "lines": [{"line": "Si 2p3/2", "atom": "Si1", "which_is": "Si in Cl3Si2, bonded to Si, and to 3 O of the surface", "atoms_like_it_with_itself": 1, "bond_lengths_ang": {"Si": [2.32], "surface O": [1.65, 1.66, 1.7]}, "height_over_the_clean_face's_outermost_heavy_atom_ang": -0.1, "binding_energy_eV": {"r²SCAN": 108.75, "HSE06": 108.87, "PBEsol": 108.56}, "shifts": [{"from": "the substrate's own line", "eV": {"r²SCAN": -0.11, "HSE06": -0.04, "PBEsol": -0.02}, "initial-state_part_in_r²SCAN_eV": 0.32, "final-state_part_in_r²SCAN_eV": -0.43}, {"from": "free Si2Cl6's Si bonded to 3 Cl and Si", "eV": {"r²SCAN": -0.43, "HSE06": -0.43, "PBEsol": -0.49}, "initial-state_part_in_r²SCAN_eV": -0.15, "final-state_part_in_r²SCAN_eV": -0.28}], "in_r²SCAN": {"bader_charge_without_and_with_the_hole_e": [2.52, 2.12], "species'_gain_of_bader_electrons_with_the_hole": 0.57, "correction_for_the_hole's_images_already_included_eV": 2.43}}, {"line": "Cl 2p3/2", "atom": "Cl2", "which_is": "Cl in Cl3Si2, bonded to Si", "atoms_like_it_with_itself": 3, "bond_lengths_ang": {"Si": [2.04]}, "height_over_the_clean_face's_outermost_heavy_atom_ang": 2.9, "binding_energy_eV": {"r²SCAN": 205.89, "HSE06": 205.91, "PBEsol": 205.82}, "shifts": [{"from": "free Si2Cl6's Cl bonded to Si", "eV": {"r²SCAN": -0.57, "HSE06": -0.55, "PBEsol": -0.6}, "initial-state_part_in_r²SCAN_eV": -0.15, "final-state_part_in_r²SCAN_eV": -0.42}], "in_r²SCAN": {"bader_charge_without_and_with_the_hole_e": [-0.73, 0.03], "species'_gain_of_bader_electrons_with_the_hole": 0.1, "correction_for_the_hole's_images_already_included_eV": 2.64}}, {"line": "Si 2p3/2", "atom": "Si3", "which_is": "Si in Cl3Si2, bonded to 3 Cl and Si", "atoms_like_it_with_itself": 1, "bond_lengths_ang": {"Cl": [2.03, 2.04, 2.04], "Si": [2.32]}, "height_over_the_clean_face's_outermost_heavy_atom_ang": 2.2, "binding_energy_eV": {"r²SCAN": 108.56, "HSE06": 108.69, "PBEsol": 108.41}, "shifts": [{"from": "the substrate's own line", "eV": {"r²SCAN": -0.3, "HSE06": -0.22, "PBEsol": -0.18}, "initial-state_part_in_r²SCAN_eV": 0.26, "final-state_part_in_r²SCAN_eV": -0.56}, {"from": "free Si2Cl6's Si bonded to 3 Cl and Si", "eV": {"r²SCAN": -0.63, "HSE06": -0.61, "PBEsol": -0.65}, "initial-state_part_in_r²SCAN_eV": -0.21, "final-state_part_in_r²SCAN_eV": -0.42}], "in_r²SCAN": {"bader_charge_without_and_with_the_hole_e": [2.1, 1.37], "species'_gain_of_bader_electrons_with_the_hole": 0.14, "correction_for_the_hole's_images_already_included_eV": 2.59}}, {"line": "O 1s", "atom": "O4", "which_is": "surface O bonded to Si, and to Si of the species", "atoms_like_it_with_itself": 3, "bond_lengths_ang": {"Si": [1.68], "species Si": [1.66]}, "height_over_the_clean_face's_outermost_heavy_atom_ang": -0.7, "binding_energy_eV": {"r²SCAN": 538.26, "HSE06": 538.24, "PBEsol": 538.22}, "shifts": [{"from": "the substrate's own line", "eV": {"r²SCAN": 0.05, "HSE06": 0.07, "PBEsol": 0.05}, "initial-state_part_in_r²SCAN_eV": 0.4, "final-state_part_in_r²SCAN_eV": -0.35}], "in_r²SCAN": {"bader_charge_without_and_with_the_hole_e": [-1.61, -0.91], "range_of_the_like_atoms'_initial-state_shifts_from_this_one_eV": [-0.21, 0.25], "correction_for_the_hole's_images_already_included_eV": 2.37}}], "agreement_of_the_functionals": {"shifts_whose_sign_they_agree_on": 4, "shifts_whose_sign_they_disagree_on": 0, "other_shifts_within_0.1_eV_of_zero_in_one_or_more": 2, "their_mean_span": "0.06 eV, or 17% of the shifts' mean size"}, "clean_face's_top_atoms'_binding_energies_in_r²SCAN_eV": ["O bonded to H and Si, 0.0 Å deep: 537.80", "O bonded to H and Si, 0.4 Å deep: 538.92", "Si bonded to 4 O, 1.7 Å deep: 108.88", "O bonded to 2 Si, 2.8 Å deep: 538.15"], "structure": {"about": "In Å, with z along the outward normal. The atoms with lines are numbered, and the rest of the species and the slab's nearest atoms follow.", "cell_ang": [[12.048, 0.0, 0.0], [-0.184, 12.041, 0.0], [0.0, 0.0, 24.0]], "atoms": ["Si1 0.00 0.00 0.00", "Cl2 1.89 0.10 3.01", "Si3 -0.01 0.31 2.30", "O4 0.85 1.28 -0.63", "Cl -0.69 2.18 2.73", "Cl -1.22 -1.08 3.17", "O 0.66 -1.48 -0.33", "Si 1.05 2.81 -1.28", "O -1.62 -0.17 -0.48", "O -0.39 3.44 -1.21", "O 1.58 2.60 -2.82", "Si 0.21 -2.36 -1.65", "H -2.52 1.45 -0.36", "O 2.08 3.99 -0.68", "Si -2.48 -1.27 -1.39", "O 0.62 -1.33 -2.81", "O -1.40 -2.47 -1.62"]}, "run_times": ["the ground state of a slab in VASP, in PBEsol and then r²SCAN and then HSE06, with its answer to a field (103 atoms): 918 s on 16 vCPUs (AMD EPYC).", "a core hole of a slab in VASP, in PBEsol and then r²SCAN and then HSE06, 4 runs (103 atoms): 407 to 861 s each on 16 vCPUs (AMD EPYC, Intel Xeon)."]}